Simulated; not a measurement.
{"formula": "FeCo2Pt9", "space_group": "P4/mmm", "property": "plasma frequency and Fermi velocity", "method": {"name": "r²SCAN", "program": "The DFT code and BoltzTraP2 26.3.1", "known_error": "In our tests on 28 metals, its plasma frequencies missed the measured ones by 13% in the median and were mostly too high, most of all in the magnets Fe and FeSn, at 1.7 and 2.6 times the measured."}, "notes": ["BoltzTraP2 interpolated the bands from 5100 irreducible k-points. The sums over the Fermi surface are at 300 K, without spin–orbit coupling. The plasma frequency is Drude's, unscreened. All electrons are taken to have one mean free path λ, which isn't calculated. Correlations that make electrons heavier are left out.", "These are the figures of the magnetic order that is given, and can change much with that order.", "The remaining notes are on the crystal's structure and ground state.", "r²SCAN puts the magnetic metals Cr, Fe and Co too low in energy beside many of their compounds, so one that has been made can seem unstable, most of all where that element is among its competing phases.", "r²SCAN can give a metal moments that are too large, or that the real one lacks, and can choose the wrong order."], "structure": {"cell": {"a": 3.877, "c": 11.628}, "sites": [["Fe", "1a", 0, 0, 0], ["Co", "2g", 0, 0, 0.3349], ["Pt", "1c", 0.5, 0.5, 0], ["Pt", "2e", 0, 0.5, 0.5], ["Pt", "2h", 0.5, 0.5, 0.3333], ["Pt", "4i", 0, 0.5, 0.1663]], "relaxed_in": "r²SCAN", "starting_structure": "a calculated one from the Alexandria database"}, "values": {"plasma_frequency_eV": 5.64, "rms_fermi_velocity_1e5_m_per_s": 4.92, "resistivity_times_mean_free_path_1e-16_ohm_m2": 8.99, "lowest_plasma_frequency_eV": 5.33, "highest_plasma_frequency_eV": 5.78, "resistivity_times_mean_free_path_along_best_axis_1e-16_ohm_m2": 8.5, "resistivity_times_mean_free_path_along_worst_axis_1e-16_ohm_m2": 10.2, "spin_polarisation_of_current_percent": 32}, "ground_state": {"method": "r²SCAN", "program": "dft", "energy_above_hull_meV_per_atom": 2, "magnetic_order": "ferromagnetic"}, "notes_on_the_results": {"notes": ["The plasma frequency is 5.78 eV in the ab plane and 5.33 along c, with a root mean square of 5.64.", "The resistivity times λ is 8.50 × 10⁻¹⁶ Ω m² in the ab plane and 10.2 along c, with a harmonic mean of 8.99.", "The mean plasma frequency is 4.58 eV for the majority spin and 3.28 eV for the minority spin, which add in squares. In these sums the two spins have 0.33 and 0.40 states per eV and atom, with root-mean-square velocities of 5.94 and 3.88 × 10⁵ m/s. With one relaxation time, the current's spin polarisation is 32%, in favour of the majority spin."]}, "run_times": {"this_property": ["r²SCAN single point with band energies, 33 runs (12 atoms, 600 k-points, spin-polarised): from 22 s (bands at 126 k-points) to 72 s (bands at 320 k-points) on 16 vCPUs (Intel Xeon), summing to 26 min.", "BoltzTraP2, band interpolation and Boltzmann transport, 5 runs (12 atoms): from 11 s (23 bands, 56 irreducible k-points) to 40 s (24 bands, 1,836 irreducible k-points) on 4 vCPUs (AMD EPYC), summing to 95 s.", "BoltzTraP2, band interpolation and Boltzmann transport (12 atoms, 25 bands, 5,100 irreducible k-points): 2.0 min on 32 vCPUs (AMD EPYC).", "Together these used 8.1 vCPU-hours."]}}